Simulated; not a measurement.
{"formula": "SrZnSn2", "space_group": "P2_1/m", "property": "electric field gradients and quadrupole couplings", "method": {"name": "r²SCAN", "program": "dft", "known_error": "In our tests on 74 crystals, 83 quadrupole couplings of various elements lay typically 10% from the measured ones, and within 25% four times in five, though small ones can be far off."}, "notes": ["The gradients are for atoms at rest. Vzz is the tensor's principal value of largest size. A coupling is the size of eQVzz/h, for the isotope's tabulated quadrupole moment Q (Stone, IAEA, INDC(NDS)-0833, 2021). A site's number counts its element's sites in the structure's order.", "Spin–orbit coupling is left out, which can move the gradients at and beside Sn. In our tests it moved some heavy elements' by next to nothing, and Bi's in Bi₂Se₃ by over half."], "caution": "Some of these results are doubtful; see the notes after them.", "values": {"sites": {"Sr": {"Vzz_1e21_V_per_m2": 1.5, "asymmetry": 0.8, "isotope": "87Sr", "quadrupole_coupling_size_MHz": 11.1, "highest_NQR_line_MHz": 1.75}, "Zn": {"Vzz_1e21_V_per_m2": -2.61, "asymmetry": 0.81, "Vzz_axis": "towards a neighbouring Sn", "isotope": "67Zn", "quadrupole_coupling_size_MHz": 7.71, "highest_NQR_line_MHz": 2.1}, "Sn1": {"Vzz_1e21_V_per_m2": -11.7, "asymmetry": 0.65}, "Sn2": {"Vzz_1e21_V_per_m2": -17.8, "asymmetry": 0.67}}}, "structure": {"cell": {"a": 4.98, "b": 4.545, "c": 9.962, "beta": 104.06}, "sites": [["Sr", "2e", 0.1331, 0.25, 0.212], ["Zn", "2e", 0.3426, 0.25, 0.6549], ["Sn", "2e", 0.3732, 0.25, 0.922], ["Sn", "2e", 0.7615, 0.25, 0.5046]], "relaxed_in": "r²SCAN", "starting_structure": "a calculated one from the Alexandria database"}, "ground_state": {"method": "r²SCAN", "program": "dft", "energy_above_hull_meV_per_atom": 14, "magnetic_order": "none"}, "notes_on_the_results": {"notes": ["At Sr, Sn1 and Sn2, a coarser mesh of k-points may change the gradient by up to a quarter, or by 0.04 × 10²¹ V/m² where it is small.", "Where the asymmetry is near 1, Vzz's sign and axis say little."]}, "run_times": {"this_property": ["r²SCAN single point with electric field gradients, 2 runs (8 atoms): 16 s (910 k-points) and 24 s (1,764 k-points) on 16 vCPUs (AMD EPYC)."]}}